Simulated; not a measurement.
{"formula": "KMgCl3", "space_group": "P4/mbm", "property": "refractive index and optical absorption", "method": {"name": "r²SCAN by independent particles, moved to HSE06's gap, without excitons, local fields, phonons or spin–orbit coupling", "program": "dft", "known_error": "In our tests on 54 crystals with direct gaps over 1.2 eV, it missed the refractive index measured below the gap by 3% on average, while Abbe numbers were about a quarter too high, and absorption near the edge was often only half the measured."}, "notes": ["The onsets rest on HSE06's gap, which is too narrow in such halides, and leave out excitons, which lower a real edge and so take back part of that error. In our tests on five, that gap lay from 1.5 eV under the measured edge of absorption to 0.3 above it.", "The remaining notes are on the crystal's structure and ground state.", "The gap of a halide in r²SCAN is typically 25 to 35% too narrow, by our tests."], "caution": "The crystal's structure or ground state is in some doubt; see the notes after the results.", "values": {"refractive_index_at_long_wavelengths": 1.67, "electronic_permittivity": 2.78, "refractive_index_at_589_nm": 1.69, "birefringence_at_long_wavelengths": 0.003, "birefringence_at_589_nm": 0.003, "abbe_number": 50, "onset_of_direct_absorption_at_1_per_μm_eV": 6.34, "onset_above_band_gap_eV": 0.34, "onset_of_direct_absorption_at_10_per_μm_eV": 7.37, "direct_absorption_at_589_nm_per_μm": 0, "efficiency_of_an_ideal_solar_cell_0.5_μm_thick_by_direct_absorption_percent": 0.0}, "structure": {"cell": {"a": 6.912, "c": 5.058}, "sites": [["K", "2c", 0, 0.5, 0.5], ["Mg", "2a", 0, 0, 0], ["Cl", "2b", 0, 0, 0.5], ["Cl", "4g", 0.2006, 0.7006, 0]], "relaxed_in": "r²SCAN", "starting_structure": "a calculated one from the Materials Cloud three-dimensional crystals database, as copied in the data set Massive Atomic Diversity"}, "ground_state": {"method": "r²SCAN", "program": "dft", "energy_above_hull_meV_per_atom": 13, "magnetic_order": "none"}, "notes_on_the_results": {"notes": ["Every transition is moved up by 0.53 eV, which makes the least direct gap 6.31 eV, as in HSE06. The band gap in HSE06 is 6.00 eV, and without phonons nothing is absorbed between the two.", "The transition across r²SCAN's least direct gap, at Γ, is allowed: its Kane energy 2|p|²/m is 4.77 eV, as a mean over polarisations (7.2 across c and 0.00 along c). That is summed over the 2 transitions within about 0.03 eV of the lowest. Another strong transition lies only 0.11 eV higher, and isn't counted.", "Some polarisation reaches 1 per μm at 6.32 eV, and at 6.42 eV all of them do, a spread of 0.10 eV. By axis, it is first reached at 6.32 eV across c and 6.42 eV along c.", "Up to 13 eV, the mean ε₂, smoothed, has a peak of 6.2 at 10.2 eV.", "The remaining notes are on the crystal's structure and ground state.", "The crystal lies 13 meV per atom above another structure of this formula, one from Alexandria in space group Pnma."]}, "run_times": {"this_property": ["HSE06 single point with band energies (10 atoms, 36 k-points, bands at 3 k-points): 12 s on 16 vCPUs (AMD EPYC).", "r²SCAN single point with independent-particle optics, 2 runs (10 atoms, 72 k-points): 7 s (1 k-point for the optics, 29 empty bands) and 69 s (49 empty bands) on 4 vCPUs (AMD EPYC).", "Together these used 8.3 vCPU-minutes."]}}